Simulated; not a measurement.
{"formula": "C4H5LiO6", "space_group": "P2_1", "property": "phonon spectrum", "method": {"name": "harmonic phonons by finite displacements in r²SCAN+rVV10", "program": "The DFT code for the forces and phonopy 4.13 for the interpolation, with our own scripts for the force constants and sums", "known_error": "In our tests of r²SCAN on insulators without moments, the highest optical frequency at Γ, without any longitudinal shift, was typically 1.3% from the measured one (91 crystals) and the entropy at 298 K 1.2% (62), with nine in ten within about 6 and 4%, but one soft polar mode was 30% too low."}, "notes": ["The force constants are from frozen waves at 8 distinct wavevectors, on a superlattice that is at least 10 Å across.", "The LO–TO splitting is from Born charges and ε∞ found by perturbation theory with r²SCAN.", "The optical frequencies at Γ are without the shift of the longitudinal modes.", "The sums over the modes are given whether or not the crystal survives to each temperature, and leave out anharmonicity and thermal expansion.", "An instability between the calculated wavevectors could be missed, as could a weak one to a uniform strain.", "The Debye temperature is that of a Debye spectrum with the same mean frequency, and can lie far from the usual one, which rests on the sound waves.", "Wavevectors q are in the reciprocal axes of the conventional cell.", "The remaining notes are on the crystal's structure and ground state.", "The gap in r²SCAN+rVV10 is typically 20 to 30% too narrow, by our tests."], "caution": "Some of these results are doubtful; see the notes after them.", "values": {"has_imaginary_modes": null, "highest_frequency_cm-1": 3463, "optical_frequencies_at_gamma_cm-1": [48, 66, 70, 100, 108, 113, 125, 126, 134, 152, 160, 169, 183, 189, 194, 215, 250, 273, 275, 308, 309, 320, 324, 351, 361, 406, 410, 438, 444, 468, 490, 502, 519, 557, 558, 613, 613, 624, 624, 699, 702, 707, 719, 764, 769, 793, 798, 842, 847, 908, 910, 919, 921, 993, 999, 1054, 1062, 1083, 1088, 1125, 1127, 1227, 1236, 1258, 1259, 1298, 1299, 1318, 1323, 1331, 1334, 1400, 1415, 1442, 1442, 1451, 1455, 1483, 1489, 1592, 1602, 1717, 1729, 2837, 2840, 3027, 3027, 3068, 3068, 3361, 3362, 3421, 3455], "highest_longitudinal_frequency_at_gamma_cm-1": 3463, "frequencies_at_zone_boundary_cm-1": {"q = (0, 1/2, 0)": [33, 33, 43, 43, 82, 82, 99, 99, 114, 114, 132, 132, 156, 156, 172, 172, 198, 198, 227, 227, 272, 272, 316, 316, 327, 327, 357, 357, 406, 406, 440, 440, 484, 484, 515, 515, 557, 557, 614, 614, 625, 625, 701, 701, 713, 713, 767, 767, 795, 795, 846, 846, 910, 910, 920, 920, 997, 997, 1062, 1062, 1089, 1089, 1126, 1126, 1232, 1232, 1258, 1258, 1299, 1299, 1322, 1322, 1332, 1332, 1406, 1406, 1444, 1444, 1453, 1453, 1487, 1487, 1602, 1602, 1725, 1725, 2840, 2840, 3027, 3027, 3068, 3068, 3361, 3361, 3455, 3455], "q = (0, 0, 1/2)": [35, 59, 67, 77, 78, 81, 93, 107, 110, 122, 132, 134, 172, 174, 182, 191, 194, 212, 218, 220, 236, 263, 306, 307, 341, 345, 350, 356, 411, 412, 436, 437, 470, 497, 506, 516, 550, 556, 613, 617, 618, 619, 689, 694, 735, 737, 769, 770, 809, 817, 844, 846, 907, 911, 917, 917, 996, 997, 1056, 1065, 1080, 1089, 1121, 1129, 1229, 1236, 1257, 1259, 1302, 1306, 1318, 1323, 1331, 1334, 1398, 1414, 1442, 1452, 1456, 1475, 1478, 1482, 1595, 1615, 1718, 1736, 2867, 2891, 3027, 3027, 3068, 3068, 3361, 3369, 3422, 3452], "q = (1/2, 0, 0)": [45, 63, 75, 81, 83, 92, 108, 109, 115, 126, 134, 152, 160, 167, 176, 178, 184, 205, 215, 216, 248, 257, 298, 305, 340, 343, 367, 374, 386, 390, 431, 456, 480, 485, 502, 509, 555, 559, 601, 605, 613, 619, 706, 707, 711, 713, 761, 765, 800, 805, 847, 852, 907, 911, 916, 917, 998, 1000, 1056, 1058, 1084, 1088, 1126, 1138, 1226, 1240, 1258, 1258, 1312, 1314, 1320, 1320, 1333, 1337, 1423, 1426, 1443, 1448, 1452, 1453, 1476, 1486, 1596, 1615, 1748, 1760, 2851, 2857, 3027, 3027, 3068, 3069, 3363, 3373, 3429, 3444], "q = (1/2, 0, 1/2)": [48, 53, 74, 78, 80, 90, 101, 108, 109, 121, 122, 133, 138, 156, 157, 181, 204, 205, 229, 230, 260, 265, 298, 305, 323, 325, 363, 365, 406, 417, 428, 459, 480, 491, 506, 506, 552, 558, 610, 610, 625, 626, 700, 704, 712, 715, 762, 762, 783, 790, 847, 855, 908, 910, 922, 923, 994, 998, 1058, 1060, 1083, 1089, 1124, 1142, 1229, 1237, 1258, 1259, 1313, 1314, 1318, 1321, 1332, 1334, 1421, 1424, 1434, 1447, 1451, 1454, 1482, 1489, 1596, 1618, 1745, 1766, 2837, 2844, 3027, 3027, 3068, 3068, 3362, 3379, 3430, 3442], "q = (1/2, 1/2, 1/2)": [50, 50, 72, 72, 92, 92, 104, 104, 118, 118, 127, 127, 147, 147, 181, 181, 191, 191, 228, 228, 265, 265, 299, 299, 326, 326, 365, 365, 411, 411, 446, 446, 481, 481, 507, 507, 557, 557, 610, 610, 625, 625, 704, 704, 713, 713, 761, 761, 787, 787, 851, 851, 909, 909, 923, 923, 996, 996, 1058, 1058, 1086, 1086, 1134, 1134, 1234, 1234, 1258, 1258, 1313, 1313, 1319, 1319, 1333, 1333, 1426, 1426, 1436, 1436, 1450, 1450, 1485, 1485, 1609, 1609, 1756, 1756, 2841, 2841, 3027, 3027, 3069, 3069, 3368, 3368, 3439, 3439], "q = (1/2, 1/2, 0)": [59, 59, 70, 70, 99, 99, 107, 107, 126, 126, 143, 143, 158, 158, 177, 177, 203, 203, 224, 224, 228, 228, 312, 312, 343, 343, 368, 368, 389, 389, 442, 442, 481, 481, 507, 507, 558, 558, 603, 603, 616, 616, 706, 706, 713, 713, 762, 762, 803, 803, 850, 850, 909, 909, 916, 916, 999, 999, 1057, 1057, 1086, 1086, 1132, 1132, 1234, 1234, 1258, 1258, 1314, 1314, 1319, 1319, 1334, 1334, 1428, 1428, 1440, 1440, 1454, 1454, 1480, 1480, 1607, 1607, 1754, 1754, 2853, 2853, 3027, 3027, 3068, 3068, 3366, 3366, 3438, 3438], "q = (0, 1/2, 1/2)": [61, 61, 70, 70, 82, 82, 92, 92, 118, 118, 132, 132, 177, 177, 192, 192, 198, 198, 220, 220, 241, 241, 311, 311, 343, 343, 353, 353, 414, 414, 433, 433, 483, 483, 509, 509, 554, 554, 616, 616, 618, 618, 691, 691, 732, 732, 770, 770, 812, 812, 847, 847, 909, 909, 917, 917, 996, 996, 1062, 1062, 1087, 1087, 1124, 1124, 1232, 1232, 1258, 1258, 1303, 1303, 1322, 1322, 1332, 1332, 1405, 1405, 1448, 1448, 1464, 1464, 1479, 1479, 1605, 1605, 1727, 1727, 2871, 2871, 3027, 3027, 3068, 3068, 3363, 3363, 3443, 3443]}, "dispersion_cm-1": {"(ζ, 0, 0)": {"ζ = 0": [0, 0, 0, 48, 66, 70, 100, 108, 113, 125, 126, 135, 154, 160, 169, 183, 189, "…", 3068, 3068, 3361, 3372, 3421, 3463], "ζ = 1/4*": [29, 52, 64, 70, 79, 87, 106, 109, 114, 116, 131, 140, 149, 166, 173, "…", 3068, 3362, 3373, 3425, 3454], "ζ = 1/2": [45, 63, 75, 81, 83, 92, 108, 109, 115, 126, 134, 153, 160, 167, 176, "…", 3069, 3363, 3373, 3429, 3444]}, "(0, ζ, 0)": {"ζ = 0": [0, 0, 0, 49, 67, 70, 100, 108, 113, 125, 131, 134, 152, 162, 169, 183, 189, "…", 3068, 3361, 3362, 3455, 3455], "ζ = 1/4*": [18, 26, 37, 46, 70, 75, 100, 105, 113, 120, 132, 133, 153, 160, 169, "…", 3068, 3068, 3361, 3362, 3455, 3455], "ζ = 1/2": [33, 33, 43, 43, 82, 82, 99, 99, 114, 114, 132, 132, 156, 156, 172, 172, 198, 198, 227, 227, 272, 272, 316, 316, 327, 327, 357, 357, 406, 406, "…", 2840, 2840, 3027, 3027, 3068, 3068, 3361, 3361, 3455, 3455]}, "(0, 0, ζ)": {"ζ = 0": [0, 0, 0, 48, 66, 74, 101, 108, 114, 125, 126, 140, 154, 160, 169, 183, 189, "…", 3068, 3361, 3369, 3421, 3456], "ζ = 1/4*": [26, 38, 57, 73, 77, 89, 98, 100, 114, 117, 120, 136, 156, 172, 172, "…", 3068, 3361, 3369, 3421, 3454], "ζ = 1/2": [35, 59, 67, 77, 78, 81, 93, 107, 110, 122, 132, 134, 172, 174, 182, "…", 3068, 3361, 3369, 3422, 3452]}}, "density_of_states": {"bin_width_cm-1": 200, "percent_of_modes": [18, 12, 10, 11, 9, 6, 10, 9, 4, 0, 0, 0, 0, 0, 2, 4, 2, 2]}, "mean_frequency_cm-1": 989, "mean_frequency_by_element_cm-1": {"Li": 411, "H": 1727, "C": 947, "O": 499}, "debye_temperature_of_the_mean_frequency_K": 1898, "widest_gap_cm-1": 1070, "branch_groups": [{"branches": 22, "range_cm-1": [0, 277], "kinetic_energy_percent": {"O": 76, "C": 17}}, {"branches": 6, "range_cm-1": [297, 374], "kinetic_energy_percent": {"O": 63, "Li": 25}}, {"branches": 4, "range_cm-1": [386, 461], "kinetic_energy_percent": {"O": 46, "Li": 41}}, {"branches": 4, "range_cm-1": [468, 536], "kinetic_energy_percent": {"Li": 43, "O": 40, "C": 14}}, {"branches": 2, "range_cm-1": [550, 561], "kinetic_energy_percent": {"O": 63, "C": 20, "Li": 10}}, {"branches": 4, "range_cm-1": [601, 633], "kinetic_energy_percent": {"C": 52, "O": 36}}, {"branches": 4, "range_cm-1": [689, 737], "kinetic_energy_percent": {"H": 49, "C": 25, "O": 24}}, {"branches": 2, "range_cm-1": [761, 772], "kinetic_energy_percent": {"H": 81}}, {"branches": 2, "range_cm-1": [783, 817], "kinetic_energy_percent": {"O": 46, "C": 35, "H": 18}}, {"branches": 2, "range_cm-1": [842, 855], "kinetic_energy_percent": {"C": 63, "O": 23, "H": 14}}, {"branches": 4, "range_cm-1": [907, 923], "kinetic_energy_percent": {"C": 51, "O": 31, "H": 17}}, {"branches": 2, "range_cm-1": [993, 1000], "kinetic_energy_percent": {"C": 54, "H": 25, "O": 21}}, {"branches": 2, "range_cm-1": [1054, 1066], "kinetic_energy_percent": {"H": 86}}, {"branches": 2, "range_cm-1": [1080, 1090], "kinetic_energy_percent": {"C": 49, "O": 32, "H": 19}}, {"branches": 2, "range_cm-1": [1121, 1142], "kinetic_energy_percent": {"C": 63, "O": 28}}, {"branches": 2, "range_cm-1": [1226, 1240], "kinetic_energy_percent": {"H": 79, "C": 17}}, {"branches": 2, "range_cm-1": [1257, 1259], "kinetic_energy_percent": {"H": 78, "C": 20}}, {"branches": 6, "range_cm-1": [1298, 1340], "kinetic_energy_percent": {"H": 58, "C": 29, "O": 13}}, {"branches": 8, "range_cm-1": [1398, 1491], "kinetic_energy_percent": {"H": 55, "C": 31, "O": 15}}, {"branches": 2, "range_cm-1": [1592, 1631], "kinetic_energy_percent": {"C": 69, "O": 27}}, {"branches": 2, "range_cm-1": [1717, 1766], "kinetic_energy_percent": {"C": 63, "O": 32}}, {"branches": 2, "range_cm-1": [2836, 2912], "kinetic_energy_percent": {"H": 93}}, {"branches": 2, "range_cm-1": [3027, 3027], "kinetic_energy_percent": {"H": 92}}, {"branches": 2, "range_cm-1": [3068, 3069], "kinetic_energy_percent": {"H": 92}}, {"branches": 2, "range_cm-1": [3360, 3386], "kinetic_energy_percent": {"H": 94}}, {"branches": 2, "range_cm-1": [3421, 3463], "kinetic_energy_percent": {"H": 94}}], "zero_point_energy_meV_per_atom": 184.0, "vibrational_free_energy_meV_per_atom": {"50 K": 184, "100 K": 183, "200 K": 177, "298 K": 167, "600 K": 116, "1000 K": 9}, "vibrational_entropy_J_per_K_mol_atoms": {"50 K": 1.2, "100 K": 3.4, "200 K": 7.6, "298 K": 11.3, "600 K": 20.9, "1000 K": 30.4}, "isochoric_heat_capacity_J_per_K_mol_atoms": {"50 K": 2.1, "100 K": 4.5, "200 K": 7.9, "298 K": 10.8, "600 K": 16.7, "1000 K": 20.3}, "isochoric_specific_heat_at_298_K_J_per_g_K": 1.1, "mean_on_site_force_constant_N_per_m": {"Li": 76, "H": 237, "C": 843, "O": 483}, "rms_displacement_along_one_axis_at_298_K_Å": null, "rms_displacement_along_one_axis_at_0_K_Å": null, "rms_displacement_by_axis_at_298_K_Å": null}, "structure": {"cell": {"a": 5.027, "b": 8.22, "c": 7.407, "beta": 107.7}, "sites": [["Li", "2a", 0.0507, 0, 0.1601], ["H", "2a", 0.0974, 0.2969, 0.1384], ["H", "2a", 0.1414, 0.1765, 0.8701], ["H", "2a", 0.339, 0.7375, 0.6961], ["H", "2a", 0.3904, 0.3762, 0.6383], ["H", "2a", 0.4231, 0.031, 0.7412], ["C", "2a", 0.0151, 0.3651, 0.4764], ["C", "2a", 0.1737, 0.8143, 0.7177], ["C", "2a", 0.3021, 0.9704, 0.8224], ["C", "2a", 0.4992, 0.9221, 0.0161], ["O", "2a", 0.037, 0.7264, 0.8263], ["O", "2a", 0.0756, 0.065, 0.8373], ["O", "2a", 0.0852, 0.9346, 0.414], ["O", "2a", 0.2705, 0.3585, 0.9807], ["O", "2a", 0.2801, 0.3319, 0.5095], ["O", "2a", 0.4227, 0.9458, 0.1601]], "relaxed_in": "r²SCAN+rVV10", "starting_structure": "a measured one from the Crystallography Open Database"}, "ground_state": {"method": "r²SCAN+rVV10", "program": "dft", "energy_above_hull_meV_per_atom": 132, "magnetic_order": "none"}, "notes_on_the_results": {"notes": ["No mode is imaginary at the wavevectors that were calculated. Between them the interpolation dips to 9i cm⁻¹ in a few modes, which is probably its own error.", "The zone's boundary is listed only where a wave doubles the cell. The softest mode there has 64% of its kinetic energy on O and 30% on C. O moves furthest.", "The displacements are unsettled and may be far off, and the sums at 50 to 200 K are less sure than the rest, since they rest on the longest waves, which the interpolation makes too soft.", "A mode at Γ or on the zone's boundary is too soft, beside the calculation's noise, to be sure of its frequency or that it's real.", "The dispersion's lines are in the reciprocal axes of the conventional cell, and run from Γ up to the wave that doubles the primitive cell. A point with * is interpolated, which is least sure for the lowest branches, and can make a real mode imaginary. At ζ = 0 the longitudinal modes have their shift for that direction. Here the interpolation may well make the lowest modes too soft. Only the lowest and the highest modes are listed, and … stands for the rest."]}, "run_times": {"this_property": ["r²SCAN+rVV10 single point, 433 runs: from 6 s (32 atoms, 48 k-points) to 24 s (64 atoms, 24 k-points) on 16 vCPUs, summing to 96 min.", "r²SCAN DFPT permittivity and Born charges with their ground state (32 atoms, 36 k-points, further k-points of its own for the field's response): 17 s on 16 vCPUs (AMD EPYC).", "phonopy, phonon spectrum and thermal properties from given force constants (32 atoms): 14 s on 4 vCPUs (AMD EPYC).", "phonopy, phonon density of states from given force constants (32 atoms): 6 s on 4 vCPUs (AMD EPYC).", "phonopy, phonon dispersion from given force constants (32 atoms): 2 s on 4 vCPUs (AMD EPYC).", "Together these used 26 vCPU-hours."]}}